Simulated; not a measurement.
{"series": "The hops that limit the travel of guests between the sites in fluorite-type NiSi2", "what_changes": "the guest", "about": "These values are gathered from the members' own records, and the series may have further members that aren't given here. A pair of members is compared in the methods that have both. The methods disagree on it if two put it in opposite orders, each by more than any stated margin, and it's otherwise too close to tell if one is within that margin. Signs are counted likewise. A percentage is null where the mean size is within the margin. Agreement between methods doesn't show that they're right.", "quantities": [{"quantity": "the migration volume, in Å³", "methods_and_checks": ["Plane-wave PAW DFT, from supercells' stresses, with each method on its own lattice. This kind missed its check against measurements. The main methods missed five measured migration volumes, all small and four of them in metals, by 93% of their mean size on average, and one in its sign. PBEsol came within 15% on average of ten activation volumes of diffusion in Cu, Ag, Au and Al, but those are mostly the vacancy's formation. Five interstitials' anisotropies at rest in bcc metals came within 4% on average, though four were measured only as one range. No compound or saddle's anisotropy was checked. The k-mesh suits the barrier and the migration volume, in which its error mostly cancels, but is coarse for each state's own relaxation volume and dipole. "], "members": [{"member": "an interstitial F", "PBEsol": 7.5, "r²SCAN": 6.9, "RPBE": 8.0}, {"member": "an interstitial O", "PBEsol": -2.7, "r²SCAN": -3.0, "RPBE": -2.5}], "agreement": {"margin": 0.7, "all methods": {"on_each_member's_sign": {"agree": 2, "disagree": 0}, "on_each_pair's_order": {"agree": 1, "disagree": 0}}, "r²SCAN against PBEsol": {"on_each_member's_sign": {"agree": 2, "disagree": 0}, "on_each_pair's_order": {"agree": 1, "disagree": 0}, "mean_difference": -0.45, "mean_absolute_difference_as_percent_of_the_mean_size": 8.8, "mean_absolute_difference_in_changes_between_members_as_percent_of_their_mean_size": 2.9}, "RPBE against PBEsol": {"on_each_member's_sign": {"agree": 2, "disagree": 0}, "on_each_pair's_order": {"agree": 1, "disagree": 0}, "mean_difference": 0.35, "mean_absolute_difference_as_percent_of_the_mean_size": 6.9, "mean_absolute_difference_in_changes_between_members_as_percent_of_their_mean_size": 2.9}}}]}